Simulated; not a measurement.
{"formula": "Ta2O5", "space_group": "C2/c", "property": "point defect", "of": {"defect": "Rh on Ta's site"}, "method": {"name": "r²SCAN supercell at one k-point, searched from several starting structures in PBEsol, corrected for its size, and set against HSE06's band edges", "program": "VASP 6.6.1, with our DFT code for the band edges and the permittivity, and pydefect 0.10.1 for the correction", "known_error": "Twenty-nine levels of Ti to Cu, nearly all in tetrahedral semiconductors, were 0.2 eV from measured ones on average, but both in gaps of over 3.5 eV were 0.8 too high; formation energies were 0.5 eV off for Schottky and Frenkel pairs, nearly all in halides, and a like calculation of neutral oxygen vacancies was 0.8 eV off; those tests had no 4d or 5d guest."}, "notes": ["Charges from +4 to −4 were calculated, in a supercell of 70 atoms whose images lie 9.7 Å apart. There, at one mean-value k-point, away from Γ, VASP relaxed 97 defect structures with PBEsol, and then, with r²SCAN, the best at each charge that the defect held. A relaxation stops, often at its first step in the second functional, once it is predicted to gain under 4 meV more in the first or 8 meV in the second, and that gain is counted. One that runs out of steps may have up to 50 meV left. The size correction (after Kumagai and Oba) uses a static permittivity of 20 to 47 by axis.", "The remaining notes are on the crystal's structure and ground state.", "In a wide-gap oxide of Ti, V, Nb, Ta, Mo or W, the gap in r²SCAN is typically 0 to 15% below the measured edge of absorption, by our tests."], "caution": "Some of these results are doubtful; see the notes after them.", "structure": {"cell": {"a": 12.82, "b": 4.867, "c": 5.534, "beta": 103.83}, "sites": [["Ta", "8f", 0.1403, 0.2463, 0.2653], ["O", "4e", 0, 0.1032, 0.25], ["O", "8f", 0.1103, 0.4452, 0.975], ["O", "8f", 0.2049, 0.0707, 0.6276]], "relaxed_in": "r²SCAN", "starting_structure": "a calculated one from the Open Quantum Materials Database"}, "values": {"host_band_gap_eV": 4.69, "growth_for_these_energies": {"favours_the_defect": "most", "chemical_potentials_from_elements_at_0_K_eV": {"Rh": -0.71, "Ta": -8.07}, "in_equilibrium_with": ["O₂ gas at 1000 K and 1 bar", "solid RhTaO₄ from our own calculations"]}, "unpaired_electrons": {"+4": 0, "+3": 1, "+2": 2, "+1": 3, "0": 2, "-1": 1, "-2": 0, "-3": 1}}, "ground_state": {"method": "r²SCAN", "program": "our DFT code", "energy_above_hull_meV_per_atom": 0, "magnetic_order": "none"}, "notes_on_the_results": {"notes": ["Aligned by the mean electrostatic potential, HSE06's valence-band top lies 0.72 eV below r²SCAN's, and its conduction-band bottom 0.33 eV above r²SCAN's, whose gap is 3.64 eV with the supercell's settings. These values leave out spin–orbit coupling, which narrows the ground state's gap by 0.04 eV. Unless it is said below, a deep level stays put while those edges move, so its depth changes by that edge's shift.", "With r²SCAN, VASP also ran the states that are stable or nearly so in a larger supercell, of 168 atoms whose images lie 12.8 Å apart, but at a charge of +4, a filled level lies too near an empty one there to be sure that it holds its electrons. So they all keep the first cell's energies, of which that state's is less sure than usual.", "At a charge of −2, it has 6 O at 1.95 to 2.08 Å, where Ta had 6 O at 1.84 to 2.15 Å. At a charge of −3, with one unpaired electron and 54% of the atoms' spin on one Rh, it has 6 O at 1.98 to 2.15 Å, where Ta had 6 O at 1.84 to 2.15 Å. At a charge of −1, with one unpaired electron and 60% of the atoms' spin on one Rh, it has 6 O at 1.89 to 2.05 Å, where Ta had 6 O at 1.84 to 2.15 Å. At a charge of 0, with two unpaired electrons and 83% of the atoms' spin on one Rh and one O, it has 6 O at 1.79 to 2.05 Å, where Ta had 6 O at 1.84 to 2.15 Å. At a charge of +1, with three unpaired electrons and 67% of the atoms' spin on one Rh and one O, it has 6 O at 1.81 to 2.02 Å, where Ta had 6 O at 1.84 to 2.15 Å.", "At a charge of −1 the defect can capture an electron from the conduction-band bottom, which frees 2.53 eV. The atoms then move, by 1.4 amu^½ Å in mass-weighted distance, and give 0.70 eV to phonons, so the emission peaks at 1.83 eV. Of that relaxation, 0.34 eV is the correction for the cell's size, mostly for the ions' polarisation beyond it. The motion and its forces are only those within the cell. By the forces that set off that motion, the phonons' mean energy is 85 meV, and so the Huang–Rhys factor is 8.3. That makes the band 0.57 eV wide at half its height in the cold, and 0.59 eV at 300 K. The two states' parabolas cross 1.2 eV up, which is the classical barrier to capture without light. Any error in HSE06's gap passes into these energies. Stiff modes rule the phonons' mean energy, so the Huang–Rhys factor is a lower bound. This isn't the light of a transition within Rh's own d or f shells, which wasn't calculated. In our tests in GaN, this method's emission peaks were 0.15 to 0.9 eV too low.", "Where Rh has a partly filled d or f shell, its levels are less sure, since r²SCAN misplaces such a shell. That near the valence-band top, and at so high a charge, (+4/+3) may not lie in the gap at all, given the error of the correction for the cell's size.", "O₂ is taken as no richer than at 1000 K and 1 bar, and all else is at 0 K. With the Fermi level less than 0.15 eV above the valence-band top, or less than 1.63 eV below the conduction-band bottom, its energy is below zero, so it would form until it had pushed the Fermi level back.", "At a charge of −4, where it isn't stable, the last carriers may be the band's own, which only so small a cell holds near the defect. The level (+4/+3) lies inside r²SCAN's own valence band, and would leave the gap if it moved with that edge to HSE06's. The level (+3/+2) lies inside r²SCAN's own valence band, and would leave the gap if it moved with that edge to HSE06's. The level (+2/+1) lies inside r²SCAN's own valence band, and would leave the gap if it moved with that edge to HSE06's. By this method, the last hole at a charge of +4 and +3 is bound hardly more deeply, if at all, than one that traps itself in the perfect crystal, which gains 0.51 eV with its self-interaction avoided. So it may belong or pass to the host, and those charges may not be stable. The charge +2 is stable by only 0.10 eV, which is within this method's error, so it may not be stable at all. Its structure at a charge of +4, +3 and +2 isn't described here, and may differ by bonds that are broken or made. Each charge's spin was chosen at a k-point that splits degenerate levels, and in PBEsol unless another came close there, so a higher one may be the true one. Only the nearest neighbours are listed, so longer bonds may be left out. In such a compound of Ta, HSE06's gap may be too wide as well as too narrow, and the levels' depths err with it. The edges' error also passes into the formation energies of charged states, and of those with a shallow or localised carrier.", "This defect has settled charges or levels only in r²SCAN, so no other functional confirms them.", "Across a series of dopants on Ta's site in this crystal, r²SCAN, HSE06 and DD-RSH-CAM mostly agree on the trend of the levels that all three give as values. Among 12 dopants, 37 pairs of those levels have the same charges and lie at least 5% of the gap apart in some functional, and all three put 31 of these pairs in the same order. That leaves out any level that one of them doesn't settle, on which they may agree less. On whether a dopant can turn positive, negative, both or neither anywhere in the gap, they agree for 11 of the 12 whose stable charges all three give."]}, "run_times": {"this_property": ["Our DFT code, r²SCAN single point (14 atoms, 60 k-points): 4 s on 4 vCPUs (AMD EPYC).", "Our DFT code, HSE06 single point with band energies (14 atoms, 36 k-points, bands at 7 k-points): 61 s on 16 vCPUs (AMD EPYC).", "Our DFT code, r²SCAN single point with band energies (14 atoms, 120 k-points, bands at 4 k-points): 8 s on 4 vCPUs (AMD EPYC).", "Our DFT code, r²SCAN DFPT Γ-point phonons, permittivity and Born charges with their ground state (14 atoms, 60 k-points, further k-points of its own for the field's response): 23 s on 16 vCPUs (AMD EPYC).", "pydefect, finite-size charge corrections, 92 runs: 1 to 4 s each on 4 vCPUs, summing to 3.4 min.", "Its runs, timed or not, include those on the perfect crystal, and any on an element, but not those behind its hull of competing phases."]}}